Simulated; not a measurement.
{"formula": "Ba4Cu", "space_group": "Pm-3m", "property": "electric field gradients and quadrupole couplings", "method": {"name": "r²SCAN", "program": "dft", "known_error": "In our tests on 74 crystals, 83 quadrupole couplings of various elements lay typically 10% from the measured ones, and within 25% four times in five, though small ones can be far off."}, "notes": ["The gradients are for atoms at rest. Vzz is the tensor's principal value of largest size. A coupling is the size of eQVzz/h, for the isotope's tabulated quadrupole moment Q (Stone, IAEA, INDC(NDS)-0833, 2021). A site's number counts its element's sites in the structure's order."], "caution": "The crystal's structure or ground state is in some doubt; see the notes after the results.", "values": {"sites": {"Ba1": {"Vzz_1e21_V_per_m2": 0.0}, "Ba2": {"Vzz_1e21_V_per_m2": -6.61, "asymmetry": 0.0, "Vzz_axis": "along ⟨100⟩ (towards a neighbouring Cu)", "isotope": "137Ba", "quadrupole_coupling_size_MHz": 37.7, "highest_NQR_line_MHz": 18.9}, "Cu": {"Vzz_1e21_V_per_m2": 0.0}}}, "structure": {"cell": {"a": 6.525}, "sites": [["Ba", "1a", 0, 0, 0], ["Ba", "3c", 0, 0.5, 0.5], ["Cu", "1b", 0.5, 0.5, 0.5]], "relaxed_in": "r²SCAN", "starting_structure": "a calculated one from the Alexandria database"}, "ground_state": {"method": "r²SCAN", "program": "dft", "energy_above_hull_meV_per_atom": 57, "magnetic_order": "none"}, "notes_on_the_results": {"notes": ["The remaining notes are on the crystal's structure and ground state.", "Another structure of this formula, one from Alexandria in space group Cmce, lies 32 meV per atom below the crystal."]}, "run_times": {"this_property": ["r²SCAN single point with electric field gradients, 2 runs (5 atoms): 9 s (686 k-points) and 13 s (1,458 k-points) on 4 vCPUs (AMD EPYC)."]}}